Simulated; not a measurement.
{"formula": "CaAu11Si", "space_group": "C2/m", "property": "relaxed structure and formation energy", "method": {"name": "r²SCAN", "program": "dft", "known_error": "On alloys and other crystals with few anions or none in our tests, it missed measured formation enthalpies by 0.05 eV per atom and volumes by 1.5% on average. Its competing phases and elements may have used any of our builds. Put on one zero, their energies agreed within 0.13 meV per atom in nine of ten, but about one magnetic run in fifty ended in another state."}, "notes": ["A learned potential took the relaxation's first steps, and DFT finished it. No distortion of lower symmetry was looked for, except any that an order of spins or orbitals brings, so the crystal may be unstable against one.", "The values with spin–orbit coupling rest on a further run, with no atom moved. All the others leave it out.", "The hull is built from a list of measured and predicted phases of these elements, in the same method. Most of those were relaxed by a learned potential and then loosely by DFT, which in a few left the potential's cell as it was.", "In our tests the cohesive energies of 22 transition metals missed by 0.4 eV per atom on average, and a compound carries its elements' errors in proportion.", "The states at the Fermi level are averaged over about 0.1 eV.", "A label such as Au1 counts that element's sites, in the structure's order.", "The formation energy is relative to fcc Ca, fcc Au and diamond Si.", "Our list of phases has no other structure of this formula, so none was compared."], "structure": {"cell": {"a": 5.481, "b": 13.649, "c": 6.799, "beta": 106.7}, "sites": [["Ca", "2a", 0, 0, 0], ["Au", "2c", 0, 0, 0.5], ["Au", "4e", 0.25, 0.25, 0], ["Au", "8j", 0.0638, 0.3959, 0.2232], ["Au", "8j", 0.1346, 0.176, 0.3506], ["Si", "2d", 0, 0.5, 0.5]], "relaxed_in": "r²SCAN", "before_relaxation": {"source": "a calculated one from the Alexandria database", "space_group": "C2/m", "cell": {"a": 5.461, "b": 13.651, "c": 6.998, "beta": 106.14}, "sites": [["Ca", "2a", 0, 0, 0], ["Au", "2c", 0, 0, 0.5], ["Au", "4e", 0.25, 0.25, 0], ["Au", "8j", 0.0659, 0.3958, 0.2239], ["Au", "8j", 0.134, 0.1776, 0.3497], ["Si", "2d", 0, 0.5, 0.5]]}}, "values": {"formation_energy_eV_per_atom": -0.176, "energy_above_hull_meV_per_atom": 40, "cohesive_energy_eV_per_atom": 3.59, "band_gap_eV": 0.0, "states_at_fermi_level_per_eV_per_atom": 0.3, "unenhanced_sommerfeld_coefficient_mJ_per_K2_per_mol_of_atoms": 0.7, "density_g_per_cm3": 15.24, "volume_Å3_per_atom": 18.74, "magnetic_order": "none", "formation_energy_with_spin_orbit_eV_per_atom": -0.181, "band_gap_with_spin_orbit_eV": 0.0, "states_at_fermi_level_with_spin_orbit_per_eV_per_atom": 0.31, "dimensions_of_bonding": 3, "is_polar": false, "nearest_neighbours_Å": {"Au–Si": 2.46, "Au–Au": 2.74, "Ca–Au": 3.31}, "neighbours": {"Ca": "18 Au at 3.31 to 3.68 Å and 2 Si at 3.70 Å", "Au1": "2 Si at 2.74 Å, 8 Au (4 at 2.79 and 4 at 2.95 Å) and 2 Ca at 3.40 Å", "Au2": "10 Au at 2.74 to 2.87 Å and 2 Ca at 3.68 Å [icosahedron]", "Au3": "1 Si at 2.46 Å, 9 Au at 2.78 to 3.15 Å and 2 Ca at 3.34 and 3.48 Å", "Au4": "11 Au at 2.79 to 3.40 Å, 1 Si at 3.11 Å and 1 Ca at 3.31 Å", "Si": "10 Au (4 at 2.46, 2 at 2.74 and 4 at 3.11 Å) and 2 Ca at 3.70 Å"}, "lowest_mixture_of_other_formulas": [{"formula": "Au", "share_of_atoms": 0.462}, {"formula": "CaAu6", "space_group": "C2/c", "share_of_atoms": 0.269, "formation_energy_eV_per_atom": -0.388, "structure_is_from": "OQMD"}, {"formula": "CaAu4Si2", "space_group": "Cmmm", "share_of_atoms": 0.269, "formation_energy_eV_per_atom": -0.415, "structure_is_from": "Alexandria"}], "energy_above_that_mixture_meV_per_atom": 40}, "notes_on_the_results": {"notes": ["The relaxed crystal is itself among the listed phases, one from Alexandria.", "No lower state came from starting with parallel spins."]}, "run_times": {"relaxation_and_ground_state": ["The learned potential PET-MAD, first guess at the structure, which DFT may not use (13 atoms): 12 s on 4 vCPUs (Intel Xeon).", "r²SCAN single point, 2 runs (13 atoms): 20 s (45 k-points, spin-polarised) and 33 s (160 k-points, light settings) on 4 vCPUs (Intel Xeon).", "r²SCAN single point, 3 runs (13 atoms): from 18 s (160 k-points, spin-polarised, light settings) to 27 s (420 k-points) on 16 vCPUs (Intel Xeon), summing to 67 s.", "r²SCAN relaxation, 2 runs (13 atoms, 6 steps): 26 s (420 k-points) and 27 s (160 k-points) on 16 vCPUs.", "r²SCAN single point with band energies (13 atoms, 240 k-points, bands at 257 k-points): 42 s on 16 vCPUs (Intel Xeon).", "r²SCAN single point with density of states (13 atoms, 81 k-points, 648-point k-mesh for the density of states): 26 s on 16 vCPUs (Intel Xeon).", "r²SCAN+SOC single point with density of states (13 atoms, 81 k-points, 648-point k-mesh for the density of states): 1.8 min on 16 vCPUs (Intel Xeon).", "Together these used 83 vCPU-minutes."]}}